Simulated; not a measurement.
{"formula": "Ti3Pt5", "space_group": "Ibam", "property": "Bader charges", "method": {"name": "r²SCAN, with Bader's analysis of the density", "program": "our DFT code", "known_error": "In our tests on over 100 crystals, our DFT code's and VASP's mean charges of an element differed by 0.01 e in the median, and by about 0.3 e at most, in perchlorates, where our DFT code's match a calculation with all the electrons."}, "notes": ["Sites are numbered by element in the order of the structure's list, and are given only where an element's atoms differ by 0.05 e or more.", "A Bader charge is not an oxidation state: in a salt it's usually smaller, and in an alloy it also counts how the atoms share the space.", "Our own script averages the atoms' charges, and gives any maximum of the density on a bond between two like atoms of a non-metal or metalloid to those atoms.", "Electrons between the atoms, as in an electride, count as an atom's unless the density has a maximum there.", "The values leave out spin–orbit coupling."], "values": {"mean_charges_e": {"Ti": 1.63, "Pt": -0.98}, "charges_of_unlike_sites_e": {"Pt1": -0.97, "Pt2": -0.89, "Pt3": -1.06}, "mean_basin_volumes_Å3": {"Ti": 9.0, "Pt": 19.2}}, "structure": {"cell": {"a": 5.449, "b": 10.984, "c": 8.222}, "sites": [["Ti", "4a", 0, 0, 0.25], ["Ti", "8j", 0.2081, 0.3544, 0], ["Pt", "4b", 0.5, 0, 0.25], ["Pt", "8g", 0, 0.243, 0.25], ["Pt", "8j", 0.2112, 0.103, 0]], "relaxed_in": "r²SCAN", "starting_structure": "a calculated one from the Materials Project"}, "ground_state": {"method": "r²SCAN", "program": "our DFT code", "energy_above_hull_meV_per_atom": 0, "magnetic_order": "none"}, "notes_on_the_results": {"notes": ["The remaining notes are on the crystal's structure and ground state.", "An estimate puts this formula's other structure higher. It rests on a stored DFT result in VASP's r²SCAN+rVV10, shifted by a fit to the scale of our DFT code's r²SCAN. Only the shift depends on a structure that a learned potential relaxed."]}, "run_times": {"this_property": ["Our DFT code, r²SCAN single point with Bader charges (16 atoms, 360 k-points): 14 s on 16 vCPUs (AMD EPYC)."]}}